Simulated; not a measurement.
{"formula": "Rb2TlRhF6", "space_group": "Fm-3m", "property": "effective masses", "method": {"name": "r²SCAN without spin–orbit coupling or phonons, as the bare bands' conductivity masses, averaged over each edge's carriers at 300 K", "program": "The DFT code and BoltzTraP2 26.3.1"}, "notes": ["The distance to the next band is the least at one k-point, among the states within 0.1 eV of the edge.", "Spin–orbit coupling on its heavy atoms can change the masses markedly.", "Spin–orbit coupling splits a degenerate valence top, and in our tests on nine cubic crystals made the holes' density-of-states mass 1.8 times lighter.", "Coordinates of k are in the reciprocal axes of the conventional cell.", "The remaining notes are on the crystal's structure and ground state.", "In our tests on compounds of Rh, Ir, Pd, Pt or Au with oxygen or a halogen, the gap in r²SCAN was typically 30 to 50% narrower than HSE06's, which may itself be too wide.", "With spin–orbit coupling a gap in r²SCAN is usually too narrow, so it needn't be nearer the real one than the gap without."], "caution": "Some of these results are doubtful; see the notes after them.", "values": {"electron_mass_mₑ": 1.3, "electron_density_of_states_mass_mₑ": 11, "effective_density_of_conduction_states_at_300_K_per_cm3": 9e+20, "conduction_bottom_at": "near k = (0.49, 0.49, 0.1)", "distance_to_the_next_conduction_band_eV": 0.0, "hole_mass_mₑ": 28, "hole_density_of_states_mass_mₑ": 39, "effective_density_of_valence_states_at_300_K_per_cm3": 6.1e+21, "valence_top_at": "X", "distance_to_the_next_valence_band_eV": 0.0}, "structure": {"cell": {"a": 9.095}, "sites": [["Rb", "8c", 0.25, 0.25, 0.25], ["Tl", "4a", 0, 0, 0], ["Rh", "4b", 0.5, 0.5, 0.5], ["F", "24e", 0.2817, 0, 0]], "relaxed_in": "r²SCAN", "starting_structure": "a calculated one from the Materials Project"}, "ground_state": {"method": "r²SCAN", "program": "dft", "energy_above_hull_meV_per_atom": 11, "magnetic_order": "none"}, "notes_on_the_results": {"notes": ["Two bands meet at the valence top, to within 5 meV.", "HSE06 puts the conduction bottom at L, so the electrons' masses may differ from these.", "HSE06 puts the valence top at L, so the holes' masses may differ from these.", "The remaining notes are on the crystal's structure and ground state.", "The crystal lies 11 meV per atom above another structure of this formula, one from OQMD in space group C2/m."], "on_the_method": {"known_error": "We have no test on bands as narrow as its holes', whose masses depend strongly on the functional, and whose real carriers often hop as small polarons."}}, "run_times": {"this_property": ["r²SCAN single point with band energies, 4 runs (10 atoms, 4×4×4 k-mesh): from 6 s (bands at 2 k-points) to 15 s (bands at 124 k-points) on 4 vCPUs (AMD EPYC), summing to 41 s.", "r²SCAN single point with band energies, 3 runs (10 atoms, 4×4×4 k-mesh): from 7 s (bands at 253 k-points) to 13 s (bands at 320 k-points) on 16 vCPUs (AMD EPYC), summing to 27 s.", "BoltzTraP2, band interpolation and Boltzmann transport (10 atoms, 5 bands, 441 irreducible k-points): 14 s on 4 vCPUs (Intel Xeon).", "Together these used 11 vCPU-minutes."]}}